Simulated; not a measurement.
{"formula": "Li6Sr3Nb2O11", "space_group": "Pmma", "property": "phonon spectrum", "method": {"name": "harmonic phonons by finite displacements in r²SCAN", "program": "The DFT code for the forces and phonopy 4.13 for the interpolation, with our own scripts for the force constants and sums", "known_error": "In our tests of r²SCAN on insulators without moments, the highest optical frequency at Γ, without any longitudinal shift, was typically 1.3% from the measured one (91 crystals) and the entropy at 298 K 1.2% (62), with nine in ten within about 6 and 4%, but one soft polar mode was 30% too low."}, "notes": ["The force constants are from frozen waves at 8 distinct wavevectors, on a superlattice that is at least 11 Å across.", "The LO–TO splitting is from Born charges and ε∞ found by perturbation theory with r²SCAN.", "The optical frequencies at Γ are without the shift of the longitudinal modes.", "The sums over the modes are given whether or not the crystal survives to each temperature, and leave out anharmonicity and thermal expansion.", "An instability between the calculated wavevectors could be missed, as could a weak one to a uniform strain.", "The Debye temperature is that of a Debye spectrum with the same mean frequency, and can lie far from the usual one, which rests on the sound waves.", "The dispersion's lines are in the reciprocal axes of the conventional cell, and run from Γ up to the wave that doubles the primitive cell. A point with * is interpolated, which is least sure for the lowest branches, and can make a real mode imaginary. At ζ = 0 the longitudinal modes have their shift for that direction. Only the lowest and the highest modes are listed, and … stands for the rest.", "Wavevectors q are in the reciprocal axes of the conventional cell.", "The remaining notes are on the crystal's structure and ground state.", "In a wide-gap oxide of Ti, V, Nb, Ta, Mo or W, the gap in r²SCAN is typically 0 to 15% below the measured edge of absorption, by our tests."], "structure": {"cell": {"a": 10.56, "b": 8.325, "c": 5.815}, "sites": [["Li", "4g", 0, 0.3557, 0], ["Li", "4k", 0.25, 0.1459, 0.1498], ["Li", "4k", 0.25, 0.3153, 0.7808], ["Sr", "2e", 0.25, 0, 0.6176], ["Sr", "4h", 0, 0.2635, 0.5], ["Nb", "2a", 0, 0, 0], ["Nb", "2f", 0.25, 0.5, 0.2615], ["O", "2f", 0.25, 0.5, 0.9427], ["O", "4i", 0.1069, 0, 0.2815], ["O", "4j", 0.0604, 0.5, 0.2509], ["O", "4k", 0.25, 0.3012, 0.43], ["O", "8l", 0.1108, 0.1743, 0.8684]], "relaxed_in": "r²SCAN", "starting_structure": "a measured one from the Crystallography Open Database"}, "values": {"has_imaginary_modes": false, "highest_frequency_cm-1": 828, "optical_frequencies_at_gamma_cm-1": [67, 95, 105, 105, 112, 113, 113, 120, 120, 126, 126, 130, 141, 144, 146, 147, 148, 152, 153, 153, 161, 163, 165, 167, 175, 182, 184, 188, 196, 205, 209, 210, 210, 219, 226, 228, 229, 243, 245, 246, 247, 253, 254, 262, 269, 272, 272, 274, 282, 282, 287, 288, 294, 299, 309, 314, 315, 317, 318, 325, 326, 327, 337, 341, 342, 342, 346, 358, 368, 376, 377, 381, 383, 385, 385, 389, 391, 397, 398, 400, 405, 408, 408, 415, 431, 434, 435, 436, 437, 447, 457, 461, 462, 463, 470, 472, 490, 491, 493, 493, 498, 500, 509, 512, 515, 520, 526, 535, 536, 541, 544, 565, 568, 568, 578, 608, 608, 613, 624, 629, 668, 687, 694, 695, 702, 736, 736, 787, 787], "highest_longitudinal_frequency_at_gamma_cm-1": 823, "frequencies_at_zone_boundary_cm-1": {"q = (1/2, 0, 0)": [53, 53, 57, 57, 92, 92, 110, 110, 111, 111, 122, 122, 126, 126, 130, 130, 145, 145, 147, 147, 157, 157, 164, 164, 172, 172, 183, 183, 185, 185, 193, 193, 193, 193, 209, 209, 215, 215, 234, 234, 236, 236, 255, 255, 259, 259, 275, 275, 276, 276, 277, 277, 285, 285, 287, 287, 305, 305, 312, 312, 313, 313, 332, 332, 337, 337, 347, 347, 350, 350, 368, 368, 372, 372, 382, 382, 384, 384, 398, 398, 403, 403, 405, 405, 411, 411, 412, 412, 442, 442, 444, 444, 459, 459, 464, 464, 466, 466, 488, 488, 494, 494, 495, 495, 514, 514, 516, 516, 524, 524, 527, 527, 568, 568, 573, 573, 573, 573, 613, 613, 627, 627, 680, 680, 695, 695, 700, 700, 736, 736, 787, 787], "q = (0, 1/2, 0)": [56, 60, 64, 72, 98, 99, 102, 105, 106, 113, 117, 117, 124, 137, 140, 142, 145, 145, 153, 154, 160, 161, 164, 166, 166, 168, 169, 170, 182, 182, 190, 198, 203, 204, 209, 214, 220, 223, 227, 230, 241, 245, 250, 253, 259, 263, 265, 268, 270, 270, 274, 276, 280, 284, 288, 291, 295, 297, 305, 307, 309, 310, 329, 330, 330, 338, 341, 342, 343, 346, 352, 363, 369, 375, 376, 381, 384, 388, 399, 400, 402, 405, 406, 408, 410, 412, 424, 437, 447, 447, 447, 455, 456, 457, 459, 464, 469, 474, 478, 480, 487, 496, 500, 505, 509, 512, 516, 516, 517, 519, 523, 537, 539, 544, 560, 576, 590, 595, 601, 609, 617, 631, 638, 640, 693, 710, 722, 731, 735, 763, 786, 787], "q = (1/2, 1/2, 0)": [73, 73, 82, 82, 88, 88, 94, 94, 120, 120, 122, 122, 133, 133, 142, 142, 149, 149, 151, 151, 158, 158, 165, 165, 167, 167, 179, 179, 179, 179, 187, 187, 202, 202, 206, 206, 217, 217, 238, 238, 241, 241, 257, 257, 260, 260, 266, 266, 272, 272, 276, 276, 278, 278, 287, 287, 296, 296, 309, 309, 311, 311, 327, 327, 336, 336, 342, 342, 352, 352, 360, 360, 364, 364, 372, 372, 396, 396, 398, 398, 403, 403, 404, 404, 410, 410, 430, 430, 439, 439, 451, 451, 458, 458, 463, 463, 470, 470, 496, 496, 499, 499, 501, 501, 504, 504, 512, 512, 514, 514, 533, 533, 549, 549, 571, 571, 584, 584, 598, 598, 632, 632, 635, 635, 702, 702, 729, 729, 744, 744, 786, 786], "q = (0, 0, 1/2)": [75, 80, 82, 91, 106, 107, 108, 115, 117, 119, 119, 123, 129, 131, 133, 134, 143, 145, 148, 149, 152, 157, 159, 162, 166, 172, 181, 183, 187, 188, 188, 195, 198, 200, 214, 214, 218, 218, 218, 220, 221, 231, 248, 250, 253, 265, 266, 268, 269, 274, 278, 284, 288, 290, 294, 295, 298, 301, 304, 308, 315, 316, 321, 323, 340, 340, 346, 349, 350, 355, 358, 362, 363, 370, 377, 378, 380, 380, 381, 387, 397, 402, 403, 407, 408, 408, 420, 421, 427, 431, 435, 440, 441, 442, 457, 468, 474, 476, 482, 487, 490, 491, 492, 499, 499, 501, 519, 525, 525, 528, 530, 532, 542, 559, 564, 573, 579, 591, 600, 608, 626, 639, 646, 649, 676, 679, 725, 731, 744, 751, 804, 828], "q = (0, 1/2, 1/2)": [85, 90, 91, 92, 99, 102, 112, 117, 117, 120, 121, 129, 133, 133, 142, 145, 148, 148, 152, 159, 159, 162, 164, 165, 168, 169, 175, 179, 186, 186, 190, 192, 192, 196, 197, 200, 218, 220, 224, 227, 233, 248, 252, 254, 255, 256, 260, 263, 273, 274, 278, 280, 283, 287, 290, 291, 296, 301, 301, 304, 309, 313, 320, 330, 333, 334, 339, 348, 349, 356, 357, 364, 366, 368, 370, 374, 378, 381, 389, 393, 397, 400, 400, 407, 407, 412, 416, 422, 434, 435, 438, 439, 441, 446, 453, 466, 470, 474, 480, 483, 484, 496, 502, 511, 512, 512, 514, 515, 528, 531, 534, 537, 544, 559, 560, 565, 566, 582, 584, 598, 626, 628, 653, 657, 694, 713, 720, 731, 737, 746, 803, 816], "q = (1/2, 1/2, 1/2)": [86, 86, 91, 91, 108, 108, 108, 108, 125, 125, 127, 127, 135, 135, 139, 139, 143, 143, 153, 153, 163, 163, 166, 166, 172, 172, 181, 181, 184, 184, 193, 193, 194, 194, 200, 200, 215, 215, 233, 233, 238, 238, 249, 249, 258, 258, 263, 263, 264, 264, 277, 277, 288, 288, 292, 292, 300, 300, 307, 307, 313, 313, 320, 320, 336, 336, 341, 341, 354, 354, 366, 366, 367, 367, 367, 367, 381, 381, 390, 390, 393, 393, 402, 402, 414, 414, 415, 415, 435, 435, 445, 445, 451, 451, 457, 457, 464, 464, 485, 485, 500, 500, 506, 506, 510, 510, 512, 512, 525, 525, 546, 546, 547, 547, 557, 557, 578, 578, 583, 583, 627, 627, 655, 655, 713, 713, 718, 718, 741, 741, 809, 809], "q = (1/2, 0, 1/2)": [86, 86, 93, 93, 97, 97, 112, 112, 120, 120, 126, 126, 131, 131, 136, 136, 136, 136, 145, 145, 155, 155, 164, 164, 171, 171, 181, 181, 185, 185, 195, 195, 196, 196, 210, 210, 212, 212, 222, 222, 235, 235, 255, 255, 258, 258, 270, 270, 272, 272, 277, 277, 284, 284, 294, 294, 298, 298, 308, 308, 315, 315, 329, 329, 340, 340, 346, 346, 351, 351, 363, 363, 365, 365, 377, 377, 379, 379, 384, 384, 394, 394, 402, 402, 411, 411, 421, 421, 436, 436, 442, 442, 446, 446, 461, 461, 468, 468, 483, 483, 490, 490, 496, 496, 509, 509, 518, 518, 519, 519, 541, 541, 547, 547, 576, 576, 580, 580, 599, 599, 636, 636, 643, 643, 677, 677, 736, 736, 743, 743, 814, 814]}, "dispersion_cm-1": {"(ζ, 0, 0)": {"ζ = 0": [0, 0, 0, 68, 95, 105, 105, 112, 113, 113, 120, 125, 126, 126, 131, 141, 146, "…", 697, 702, 736, 737, 787, 787], "ζ = 1/4*": [28, 29, 50, 68, 82, 104, 107, 112, 114, 115, 118, 124, 127, 131, 132, "…", 697, 700, 700, 736, 736, 787, 787], "ζ = 1/2": [53, 53, 57, 57, 92, 92, 110, 110, 111, 111, 122, 122, 126, 126, 130, 130, 145, 145, 147, 147, 157, 157, 164, 164, 172, 172, 183, 183, 185, 185, "…", 680, 680, 695, 695, 700, 700, 736, 736, 787, 787]}, "(0, ζ, 0)": {"ζ = 0": [0, 0, 0, 67, 95, 105, 105, 112, 113, 113, 120, 120, 126, 126, 134, 141, 144, "…", 695, 736, 737, 763, 787, 787], "ζ = 1/4*": [32, 34, 64, 70, 91, 97, 102, 105, 111, 115, 117, 121, 130, 133, 140, "…", 734, 736, 763, 787, 787], "ζ = 1/2": [56, 60, 64, 72, 98, 99, 102, 105, 105, 113, 117, 117, 124, 137, 140, "…", 731, 735, 763, 786, 787]}, "(0, 0, ζ)": {"ζ = 0": [0, 0, 0, 67, 95, 105, 105, 112, 113, 113, 120, 120, 126, 126, 131, 141, 144, "…", 736, 737, 754, 787, 823], "ζ = 1/4*": [45, 49, 87, 92, 98, 100, 101, 115, 117, 118, 120, 122, 125, 125, 137, "…", 734, 739, 754, 795, 825], "ζ = 1/2": [75, 80, 82, 91, 106, 107, 108, 115, 117, 119, 119, 123, 129, 131, 133, "…", 731, 744, 751, 804, 828]}}, "density_of_states": {"bin_width_cm-1": 50, "percent_of_modes": [0, 4, 10, 11, 7, 11, 9, 10, 9, 8, 8, 5, 3, 1, 3, 1, 1]}, "mean_frequency_cm-1": 354, "mean_frequency_by_element_cm-1": {"Li": 400, "Sr": 150, "Nb": 258, "O": 402}, "debye_temperature_of_the_mean_frequency_K": 679, "widest_gap_cm-1": 23, "branch_groups": [{"branches": 130, "range_cm-1": [0, 763], "kinetic_energy_percent": {"O": 49, "Li": 28, "Sr": 14}}, {"branches": 2, "range_cm-1": [786, 828], "kinetic_energy_percent": {"O": 87}}], "zero_point_energy_meV_per_atom": 65.8, "vibrational_free_energy_meV_per_atom": {"50 K": 66, "100 K": 64, "200 K": 56, "298 K": 41, "600 K": -43, "1000 K": -210}, "vibrational_entropy_J_per_K_mol_atoms": {"50 K": 0.9, "100 K": 4.0, "200 K": 11.7, "298 K": 18.6, "600 K": 33.7, "1000 K": 45.9}, "isochoric_heat_capacity_J_per_K_mol_atoms": {"50 K": 2.3, "100 K": 7.3, "200 K": 15.2, "298 K": 19.2, "600 K": 23.2, "1000 K": 24.3}, "isochoric_specific_heat_at_298_K_J_per_g_K": 0.635, "mean_on_site_force_constant_N_per_m": {"Li": 73, "Sr": 141, "Nb": 536, "O": 181}, "rms_displacement_along_one_axis_at_298_K_Å": {"Li": 0.113, "Sr": 0.077, "Nb": 0.063, "O": 0.086}, "rms_displacement_along_one_axis_at_0_K_Å": {"Li": 0.084, "Sr": 0.039, "Nb": 0.033, "O": 0.058}, "rms_displacement_by_axis_at_298_K_Å": {"Li": {"a": 0.13, "b": 0.099, "c": 0.108}, "Sr": {"a": 0.076, "b": 0.08, "c": 0.075}, "Nb": {"a": 0.064, "b": 0.061, "c": 0.063}, "O": {"a": 0.088, "b": 0.083, "c": 0.086}}}, "ground_state": {"method": "r²SCAN", "program": "dft", "energy_above_hull_meV_per_atom": 0, "magnetic_order": "none"}, "notes_on_the_results": {"notes": ["The zone's boundary is listed only where a wave doubles the cell. The softest mode there has 44% of its kinetic energy on Sr, 26% on O and 25% on Nb, and moves the atoms mostly along c. O moves furthest."]}, "run_times": {"this_property": ["r²SCAN single point (44 atoms, 32 k-points): 46 s on 4 vCPUs (AMD EPYC).", "r²SCAN single point, 178 runs: from 16 s (44 atoms, 32 k-points) to 47 s (88 atoms, 16 k-points) on 16 vCPUs, summing to 91 min.", "r²SCAN DFPT permittivity and Born charges with their ground state (44 atoms, 24 k-points, further k-points of its own for the field's response): 27 s on 16 vCPUs (AMD EPYC).", "phonopy, phonon spectrum and thermal properties from given force constants (44 atoms): 11 s on 4 vCPUs (AMD EPYC).", "phonopy, phonon density of states from given force constants (44 atoms): 4 s on 4 vCPUs (AMD EPYC).", "phonopy, phonon dispersion from given force constants (44 atoms): 3 s on 4 vCPUs (AMD EPYC).", "Together these used 24 vCPU-hours."]}}